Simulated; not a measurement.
{"material": "KTaO₃/BaTiO₃ on KTaO₃(001)", "family": "junctions of perovskite oxides", "design": {"substrate": "KTaO3", "face": "001", "first": "KTaO3", "second": "BaTiO3"}, "junction": "KTaO₃/BaTiO₃ on KTaO₃(001)", "structure": "perovskite", "substrate": "KTaO₃", "face": "(001)", "method": {"program": "dft", "version": "0.2.0 for most permittivities and relaxations of superlattices", "settings": "PAW at 520 eV. Each layer is relaxed in r²SCAN as a strained bulk crystal. Its band edges are those of a dielectric-dependent hybrid, which is PBE0 with its share of exact exchange set once to the inverse of the layer's electronic permittivity in r²SCAN. r²SCAN adds the shifts from a finer k-mesh and from spin–orbit coupling. The potentials at the atoms of an r²SCAN superlattice line up the two layers, whose middles are held while the interfaces relax, and the barriers are the mean of its two interfaces'."}, "check_against_measurements": {"summary": "The barrier for holes was compared with five measured junctions (Schafranek et al., 2011; Treske et al., 2015; Baniecki et al., 2017; Kim et al., 2019; Hoffmann et al., 2026), which are too few for a verdict. Two of the five are photoemission values that their authors think 0.3 and 0.4 eV too small, and two more junctions were left out since laboratories disagree. Its mean error was 0.58 eV in a value, more than the measured values' mean size of 0.34 eV, and 0.43 eV in a change between two junctions, which beats predicting no change (0.73 eV) only through one of the five. Two barriers calculated as 1.1 eV were measured as 0.16 and 0.30 eV, and one calculated as −0.54 eV as 0.15 eV. HSE06, which hadn't been chosen beforehand, did better on the same five, with 0.37 eV in a value and 0.16 eV in a change. The barrier for electrons did worse than predicting no change, with a mean error of 1.2 eV on six junctions, whose values were derived from valence offsets and gaps, or from tunnelling fits that their authors call underestimates (Kim et al., 2017 and 2019; Cho et al., 2021). Alloys and the gaps are unchecked.", "properties": {"barrier for holes": {"bar": "missed, with too few cases, an error in a change of 0.43 eV, against a bar of 0.35 and 0.73 for predicting no change, and an error in a value of 0.58 eV, against a bar of 0.17", "least_change_taken_as_resolved": "0.75 eV"}}, "failed": {"barrier for electrons": "an error in a change of 0.83 eV, against a bar of 0.13 and 0.27 for predicting no change"}}, "warnings": "An alloy is one small ordered cell, the interfaces are undoped, and the atoms don't vibrate. Whether a layer could be grown, or would relax its strain, separate or take another structure, is untested. Each bulk layer keeps a centre of inversion, so a ferroelectric is calculated unpolarised. The superlattice's free planes can polarise. In five junctions with a titanate, barring their moves in the plane changed the r²SCAN line-up by up to 0.05 eV. Relaxed in the DFT code's r²SCAN, eleven alloys' lattice constants lay from 0.1% below to 0.8% above the interpolated ones, so an alloy's strains can be out by that much. Two B cations in equal amounts are in rock-salt order, whose gap may be far from a random alloy's. The layers share an AO plane at one interface and a BO₂ plane at the other, and the barriers are the mean of the two. Those planes leave no charge even where the cations' valences differ, so any electron gas is left out.", "definitions": "The barrier for electrons is the second layer's conduction edge less the first's, and that for holes is the first's valence edge less the second's. Of the four methods, the last is the result, and the only one that the check against measurements speaks of. The substrate only sets the lattice in the plane. Strain is positive under tension, against a lattice that in an alloy is interpolated linearly between calculated ones.", "barriers_from_the_first_layer_into_the_second_eV": {"r²SCAN": {"electrons": -0.295, "holes": -0.158}, "HSE06": {"electrons": -0.211, "holes": -0.145}, "dielectric-dependent hybrid": {"electrons": -0.351, "holes": -0.359}, "that hybrid with spin–orbit coupling": {"electrons": -0.214, "holes": -0.364}}, "calculated_alignment": "straddling (type I)", "layers": [{"material": "KTaO₃", "is_an_ordered_model_of_an_alloy": false, "strains_along_the_cell_vectors_in_the_plane_percent": [0.0, 0.0], "principal_strains_in_the_plane_percent": [0.0, 0.0], "strain_along_the_growth_percent": -0.0, "mean_bonds_A": {"Ta–O": 1.995}, "mean_B_O_B_angles_degrees": {"in the plane": 180.0, "across the plane": 180.0}, "electronic_permittivity_r2scan": 4.91, "share_of_exact_exchange": 0.204, "orbitals_of_the_edges_r2scan": {"valence": {"O 2p": 1.0}, "conduction": {"Ta 5d": 1.0}}, "gap_eV": {"r²SCAN": 2.626, "HSE06": 3.579, "dielectric-dependent hybrid": 3.922, "that hybrid with spin–orbit coupling": 3.775}, "structure_before_relaxing_A": {"symbols": ["O", "O", "O", "O", "O", "O", "O", "O", "O", "O", "O", "O", "Ta", "Ta", "Ta", "Ta", "K", "K", "K", "K"], "cell": [[5.643, 0.0, 0.0], [0.0, 5.643, 0.0], [0.0, 0.0, 7.98]], "positions": [[1.269675, 1.551825, -0.19951], [4.091175, 1.269675, 0.19951], [1.551825, 4.373325, -0.19951], [4.373325, 4.091175, 0.19951], [0.282136, 0.0, 1.995], [2.539364, 2.8215, 1.995], [1.269675, 1.551825, 4.18951], [4.091175, 1.269675, 3.79049], [1.551825, 4.373325, 4.18951], [4.373325, 4.091175, 3.79049], [-0.282136, 0.0, 5.985], [3.103636, 2.8215, 5.985], [0.0, 0.0, 0.0], [2.8215, 2.8215, 0.0], [0.0, 0.0, 3.99], [2.8215, 2.8215, 3.99], [2.8215, 0.0, 1.995], [0.0, 2.8215, 1.995], [2.8215, 0.0, 5.985], [0.0, 2.8215, 5.985]]}, "structure_after_relaxing_A": {"symbols": ["O", "O", "O", "O", "O", "O", "O", "O", "O", "O", "O", "O", "Ta", "Ta", "Ta", "Ta", "K", "K", "K", "K"], "cell": [[5.643, 0.0, 0.0], [0.0, 5.643, 0.0], [0.0, 0.0, 7.979833]], "positions": [[1.410542, 1.410984, 7.979311], [4.232042, 1.410516, 0.000522], [1.410958, 4.232484, 7.979311], [4.232458, 4.232016, 0.000522], [0.000791, -5.2e-05, 1.994958], [2.820709, 2.821448, 1.994958], [1.410542, 1.410984, 3.990439], [4.232042, 1.410516, 3.989395], [1.410958, 4.232484, 3.990439], [4.232458, 4.232016, 3.989395], [5.642209, 5.2e-05, 5.984875], [2.822291, 2.821552, 5.984875], [0.0, -0.0, 0.0], [2.8215, 2.8215, 0.0], [0.0, -0.0, 3.989917], [2.8215, 2.8215, 3.989917], [2.821659, -0.000217, 1.994958], [-0.000159, 2.821283, 1.994958], [2.821341, 0.000217, 5.984875], [0.000159, 2.821717, 5.984875]]}}, {"material": "BaTiO₃", "is_an_ordered_model_of_an_alloy": false, "strains_along_the_cell_vectors_in_the_plane_percent": [-0.11, -0.11], "principal_strains_in_the_plane_percent": [-0.11, -0.11], "strain_along_the_growth_percent": 0.07, "mean_bonds_A": {"Ti–O": 1.996}, "mean_B_O_B_angles_degrees": {"in the plane": 180.0, "across the plane": 180.0}, "electronic_permittivity_r2scan": 6.04, "share_of_exact_exchange": 0.166, "orbitals_of_the_edges_r2scan": {"valence": {"O 2p": 1.0}, "conduction": {"Ti 3d": 1.0}}, "gap_eV": {"r²SCAN": 2.173, "HSE06": 3.223, "dielectric-dependent hybrid": 3.212, "that hybrid with spin–orbit coupling": 3.197}, "structure_before_relaxing_A": {"symbols": ["O", "O", "O", "O", "O", "O", "O", "O", "O", "O", "O", "O", "Ti", "Ti", "Ti", "Ti", "Ba", "Ba", "Ba", "Ba"], "cell": [[5.643, 0.0, 0.0], [0.0, 5.643, 0.0], [0.0, 0.0, 7.993095]], "positions": [[1.269675, 1.551825, -0.19985], [4.091175, 1.269675, 0.19985], [1.551825, 4.373325, -0.19985], [4.373325, 4.091175, 0.19985], [0.282118, 0.0, 1.998274], [2.539382, 2.8215, 1.998274], [1.269675, 1.551825, 4.196397], [4.091175, 1.269675, 3.796698], [1.551825, 4.373325, 4.196397], [4.373325, 4.091175, 3.796698], [-0.282118, 0.0, 5.994821], [3.103618, 2.8215, 5.994821], [0.0, 0.0, 0.0], [2.8215, 2.8215, 0.0], [0.0, 0.0, 3.996547], [2.8215, 2.8215, 3.996547], [2.8215, 0.0, 1.998274], [0.0, 2.8215, 1.998274], [2.8215, 0.0, 5.994821], [0.0, 2.8215, 5.994821]]}, "structure_after_relaxing_A": {"symbols": ["O", "O", "O", "O", "O", "O", "O", "O", "O", "O", "O", "O", "Ti", "Ti", "Ti", "Ti", "Ba", "Ba", "Ba", "Ba"], "cell": [[5.643, 0.0, 0.0], [0.0, 5.643, 0.0], [0.0, 0.0, 7.993716]], "positions": [[1.410785, 1.410812, 7.993655], [4.232285, 1.410688, 6.1e-05], [1.410715, 4.232312, 7.993655], [4.232215, 4.232188, 6.1e-05], [7.4e-05, 4.6e-05, 1.998429], [2.821426, 2.821546, 1.998429], [1.410785, 1.410812, 3.996919], [4.232285, 1.410688, 3.996797], [1.410715, 4.232312, 3.996919], [4.232215, 4.232188, 3.996797], [5.642926, -4.6e-05, 5.995287], [2.821574, 2.821454, 5.995287], [0.0, 0.0, 0.0], [2.8215, 2.8215, 0.0], [0.0, 0.0, 3.996858], [2.8215, 2.8215, 3.996858], [2.821514, -8e-06, 1.998429], [-1.4e-05, 2.821492, 1.998429], [2.821486, 8e-06, 5.995287], [1.4e-05, 2.821508, 5.995287]]}}], "superlattice": {"thicknesses_A": {"BaTiO₃": 22.0, "KTaO₃": 25.9}, "atoms_held": [1, 3, 6, 8, 11, 14, 17, 20, 23, 26, 29, 31, 34, 36, 39, 42, 45, 48, 51, 53, 56, 59, 63, 66, 70, 73, 76, 79, 82, 85, 89, 92, 95, 98, 102, 105, 108, 111, 115, 118], "structure_before_relaxing_A": {"symbols": ["O", "O", "O", "O", "O", "O", "O", "O", "O", "O", "O", "O", "O", "O", "O", "O", "O", "O", "O", "O", "O", "O", "O", "O", "O", "O", "O", "O", "O", "O", "O", "O", "O", "Ti", "Ti", "Ti", "Ti", "Ti", "Ti", "Ti", "Ti", "Ti", "Ti", "Ti", "Ba", "Ba", "Ba", "Ba", "Ba", "Ba", "Ba", "Ba", "Ba", "Ba", "Ba", "O", "O", "O", "O", "O", "O", "O", "O", "O", "O", "O", "O", "O", "O", "O", "O", "O", "O", "O", "O", "O", "O", "O", "O", "O", "O", "O", "O", "O", "O", "O", "O", "O", "O", "O", "O", "O", "O", "O", "Ta", "Ta", "Ta", "Ta", "Ta", "Ta", "Ta", "Ta", "Ta", "Ta", "Ta", "Ta", "Ta", "K", "K", "K", "K", "K", "K", "K", "K", "K", "K", "K", "K", "K"], "cell": [[5.643, 0.0, 0.0], [0.0, 5.643, 0.0], [0.0, 0.0, 47.917176]], "positions": [[1.410785, 1.410812, 47.917115], [1.410785, 1.410812, 7.993655], [1.410785, 1.410812, 15.987371], [4.232285, 1.410688, 7.993777], [4.232285, 1.410688, 15.987493], [1.410715, 4.232312, 47.917115], [1.410715, 4.232312, 7.993655], [1.410715, 4.232312, 15.987371], [4.232215, 4.232188, 7.993777], [4.232215, 4.232188, 15.987493], [7.4e-05, 4.6e-05, 1.998429], [7.4e-05, 4.6e-05, 9.992145], [7.4e-05, 4.6e-05, 17.985861], [2.821426, 2.821546, 1.998429], [2.821426, 2.821546, 9.992145], [2.821426, 2.821546, 17.985861], [1.410785, 1.410812, 3.996919], [1.410785, 1.410812, 11.990635], [1.410785, 1.410812, 19.984351], [4.232285, 1.410688, 3.996797], [4.232285, 1.410688, 11.990513], [4.232285, 1.410688, 19.984229], [1.410715, 4.232312, 3.996919], [1.410715, 4.232312, 11.990635], [1.410715, 4.232312, 19.984351], [4.232215, 4.232188, 3.996797], [4.232215, 4.232188, 11.990513], [4.232215, 4.232188, 19.984229], [5.642926, 5.642954, 5.995287], [5.642926, 5.642954, 13.989003], [2.821574, 2.821454, 5.995287], [2.821574, 2.821454, 13.989003], [2.821574, 2.821454, 21.982719], [-0.0, -0.0, -0.0], [-0.0, -0.0, 7.993716], [-0.0, -0.0, 15.987432], [2.8215, 2.8215, 7.993716], [2.8215, 2.8215, 15.987432], [-0.0, -0.0, 3.996858], [-0.0, -0.0, 11.990574], [-0.0, -0.0, 19.98429], [2.8215, 2.8215, 3.996858], [2.8215, 2.8215, 11.990574], [2.8215, 2.8215, 19.98429], [2.821514, 5.642992, 1.998429], [2.821514, 5.642992, 9.992145], [2.821514, 5.642992, 17.985861], [5.642986, 2.821492, 1.998429], [5.642986, 2.821492, 9.992145], [5.642986, 2.821492, 17.985861], [2.821486, 8e-06, 5.995287], [2.821486, 8e-06, 13.989003], [1.4e-05, 2.821508, 5.995287], [1.4e-05, 2.821508, 13.989003], [1.4e-05, 2.821508, 21.982719], [1.410542, 1.410984, 23.977155], [1.410542, 1.410984, 31.956988], [1.410542, 1.410984, 39.936821], [4.232042, 1.410516, 23.978199], [4.232042, 1.410516, 31.958032], [4.232042, 1.410516, 39.937865], [4.232042, 1.410516, 0.000522], [1.410958, 4.232484, 23.977155], [1.410958, 4.232484, 31.956988], [1.410958, 4.232484, 39.936821], [4.232458, 4.232016, 23.978199], [4.232458, 4.232016, 31.958032], [4.232458, 4.232016, 39.937865], [4.232458, 4.232016, 0.000522], [0.000791, 5.642948, 25.972635], [0.000791, 5.642948, 33.952468], [0.000791, 5.642948, 41.932301], [2.820709, 2.821448, 25.972635], [2.820709, 2.821448, 33.952468], [2.820709, 2.821448, 41.932301], [1.410542, 1.410984, 27.968116], [1.410542, 1.410984, 35.947949], [1.410542, 1.410984, 43.927782], [4.232042, 1.410516, 27.967072], [4.232042, 1.410516, 35.946905], [4.232042, 1.410516, 43.926738], [1.410958, 4.232484, 27.968116], [1.410958, 4.232484, 35.947949], [1.410958, 4.232484, 43.927782], [4.232458, 4.232016, 27.967072], [4.232458, 4.232016, 35.946905], [4.232458, 4.232016, 43.926738], [5.642209, 5.2e-05, 21.982719], [5.642209, 5.2e-05, 29.962552], [5.642209, 5.2e-05, 37.942385], [5.642209, 5.2e-05, 45.922218], [2.822291, 2.821552, 29.962552], [2.822291, 2.821552, 37.942385], [2.822291, 2.821552, 45.922218], [-0.0, -0.0, 23.977677], [-0.0, -0.0, 31.95751], [-0.0, -0.0, 39.937343], [2.8215, 2.8215, 23.977677], [2.8215, 2.8215, 31.95751], [2.8215, 2.8215, 39.937343], [2.8215, 2.8215, -0.0], [-0.0, -0.0, 27.967594], [-0.0, -0.0, 35.947427], [-0.0, -0.0, 43.92726], [2.8215, 2.8215, 27.967594], [2.8215, 2.8215, 35.947427], [2.8215, 2.8215, 43.92726], [2.821659, 5.642783, 25.972635], [2.821659, 5.642783, 33.952468], [2.821659, 5.642783, 41.932301], [5.642841, 2.821283, 25.972635], [5.642841, 2.821283, 33.952468], [5.642841, 2.821283, 41.932301], [2.821341, 0.000217, 21.982719], [2.821341, 0.000217, 29.962552], [2.821341, 0.000217, 37.942385], [2.821341, 0.000217, 45.922218], [0.000159, 2.821717, 29.962552], [0.000159, 2.821717, 37.942385], [0.000159, 2.821717, 45.922218]]}, "structure_after_relaxing_A": {"symbols": ["O", "O", "O", "O", "O", "O", "O", "O", "O", "O", "O", "O", "O", "O", "O", "O", "O", "O", "O", "O", "O", "O", "O", "O", "O", "O", "O", "O", "O", "O", "O", "O", "O", "Ti", "Ti", "Ti", "Ti", "Ti", "Ti", "Ti", "Ti", "Ti", "Ti", "Ti", "Ba", "Ba", "Ba", "Ba", "Ba", "Ba", "Ba", "Ba", "Ba", "Ba", "Ba", "O", "O", "O", "O", "O", "O", "O", "O", "O", "O", "O", "O", "O", "O", "O", "O", "O", "O", "O", "O", "O", "O", "O", "O", "O", "O", "O", "O", "O", "O", "O", "O", "O", "O", "O", "O", "O", "O", "O", "Ta", "Ta", "Ta", "Ta", "Ta", "Ta", "Ta", "Ta", "Ta", "Ta", "Ta", "Ta", "Ta", "K", "K", "K", "K", "K", "K", "K", "K", "K", "K", "K", "K", "K"], "cell": [[5.643, 0.0, 0.0], [0.0, 5.643, 0.0], [0.0, 0.0, 47.917176]], "positions": [[1.376381, 1.400692, 47.929386], [1.410785, 1.410812, 7.993655], [1.468278, 1.428405, 15.988335], [4.232285, 1.410688, 7.993777], [4.288023, 1.392684, 15.987659], [1.376311, 4.242432, 47.929386], [1.410715, 4.232312, 7.993655], [1.468208, 4.214719, 15.988335], [4.232215, 4.232188, 7.993777], [4.287953, 4.250192, 15.987659], [0.012238, 4.6e-05, 2.028491], [7.4e-05, 4.6e-05, 9.992145], [-0.000439, 4.6e-05, 17.987209], [2.815575, 2.821546, 1.975282], [2.821426, 2.821546, 9.992145], [2.820641, 2.821546, 17.989582], [1.467892, 1.434535, 4.003129], [1.410785, 1.410812, 11.990635], [1.341603, 1.39631, 19.973418], [4.278857, 1.397081, 3.998601], [4.232285, 1.410688, 11.990513], [4.183635, 1.445806, 19.978472], [1.467822, 4.208589, 4.003129], [1.410715, 4.232312, 11.990635], [1.341533, 4.246814, 19.973418], [4.278787, 4.245795, 3.998601], [4.232215, 4.232188, 11.990513], [4.183565, 4.19707, 19.978472], [5.655626, 5.642954, 6.017853], [5.642926, 5.642954, 13.989003], [2.834516, 2.821454, 5.99472], [2.821574, 2.821454, 13.989003], [2.808202, 2.821454, 22.021684], [0.079508, 0.0, -0.096968], [0.0, 0.0, 7.993716], [-0.095677, 0.0, 15.985906], [2.8215, 2.8215, 7.993716], [2.726084, 2.8215, 15.982524], [-0.099172, 0.0, 3.960836], [0.0, 0.0, 11.990574], [0.120376, 0.0, 19.966174], [2.725382, 2.8215, 4.034951], [2.8215, 2.8215, 11.990574], [2.940075, 2.8215, 19.959498], [2.815916, 5.642992, 2.006713], [2.821514, 5.642992, 9.992145], [2.830834, 5.642992, 18.009585], [5.637652, 2.821492, 2.007188], [5.642986, 2.821492, 9.992145], [5.648568, 2.821492, 17.977561], [2.807072, 8e-06, 6.008399], [2.821486, 8e-06, 13.989003], [-0.017038, 2.821508, 6.008507], [1.4e-05, 2.821508, 13.989003], [0.017711, 2.821508, 21.901052], [1.401527, 1.419566, 23.988395], [1.410542, 1.410984, 31.956988], [1.410715, 1.411946, 39.934357], [4.243968, 1.421923, 23.98787], [4.232042, 1.410516, 31.958032], [4.230757, 1.411008, 39.93408], [4.205576, 1.411523, 0.012655], [1.401943, 4.223902, 23.988395], [1.410958, 4.232484, 31.956988], [1.411131, 4.231522, 39.934357], [4.244384, 4.220609, 23.98787], [4.232458, 4.232016, 31.958032], [4.231173, 4.231524, 39.93408], [4.205992, 4.231009, 0.012655], [-0.00189, 5.642948, 25.985426], [0.000791, 5.642948, 33.952468], [-0.000302, 5.642948, 41.927427], [2.820178, 2.821448, 25.986484], [2.820709, 2.821448, 33.952468], [2.823599, 2.821448, 41.924199], [1.409512, 1.410666, 27.976845], [1.410542, 1.410984, 35.947949], [1.416194, 1.409804, 43.915506], [4.230782, 1.410138, 27.976861], [4.232042, 1.410516, 35.946905], [4.237003, 1.412415, 43.921087], [1.409928, 4.232802, 27.976845], [1.410958, 4.232484, 35.947949], [1.41661, 4.233664, 43.915506], [4.231198, 4.232394, 27.976861], [4.232458, 4.232016, 35.946905], [4.237419, 4.230117, 43.921087], [5.629904, 5.2e-05, 22.018156], [5.642025, 5.2e-05, 29.968379], [5.642209, 5.2e-05, 37.942385], [5.645906, 5.2e-05, 45.918725], [2.82115, 2.821552, 29.968667], [2.822291, 2.821552, 37.942385], [2.807873, 2.821552, 45.900127], [0.000917, 0.0, 23.980381], [0.0, 0.0, 31.95751], [-4.3e-05, 0.0, 39.939608], [2.823825, 2.8215, 23.977827], [2.8215, 2.8215, 31.95751], [2.821727, 2.8215, 39.924319], [2.873907, 2.8215, -0.056272], [-0.002268, 0.0, 27.974329], [0.0, 0.0, 35.947427], [-0.001944, 0.0, 43.933001], [2.819374, 2.8215, 27.973064], [2.8215, 2.8215, 35.947427], [2.817795, 2.8215, 43.89828], [2.819662, 5.642783, 25.98809], [2.821659, 5.642783, 33.952468], [2.821202, 5.642783, 41.925503], [5.641991, 2.821283, 26.004066], [5.642841, 2.821283, 33.952468], [5.64213, 2.821283, 41.925579], [2.840085, 0.000217, 21.911634], [2.820717, 0.000217, 29.967708], [2.821341, 0.000217, 37.942385], [2.839275, 0.000217, 45.919028], [-0.000846, 2.821717, 29.9683], [0.000159, 2.821717, 37.942385], [0.009957, 2.821717, 45.919552]]}}, "run_times": ["r²SCAN relaxation of a strained layer in the DFT code, 4 runs (20 atoms): 16 to 62 s each on 16 vCPUs (AMD EPYC, Intel Xeon).", "r²SCAN bands and permittivity of a strained layer in the DFT code, 2 runs (20 atoms): 50 to 61 s each on 16 vCPUs (AMD EPYC).", "r²SCAN, HSE06, dielectric-dependent hybrid and spin–orbit levels of a strained layer in the DFT code, 2 runs (20 atoms): 105 to 120 s each on 16 vCPUs (AMD EPYC).", "r²SCAN relaxation of the superlattice (120 atoms): 316 s on 16 vCPUs (AMD EPYC)."]}